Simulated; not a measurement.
{"reaction": "WCl5 → WCl4 + Cl", "what": "Loss of Cl from tungsten pentachloride as a radical, in the gas", "about": "Each species is calculated as one uncharged molecule in vacuum, in its lowest form found, whatever its form in a real solid, liquid or vapour. Molecules are chosen to fill series, and some have never been made.", "series": ["Loss of Cl from MCl5 as a radical, in the gas", "Loss of X from WX5 as a radical, in the gas", "Loss of Cl from WClₙ as a radical, in the gas"], "method": {"program": "The DFT code, in Gaussian basis sets, with all electrons and scalar relativity (X2C).", "structures": "Shapes, conformers and spins were searched with the learned potential OrbMol-v2. The lowest few of each spin were then relaxed in PBE0-D3(BJ), which also gave the harmonic vibrations. That used x2c-TZVPPall on C and H, and the energies' basis on other atoms.", "energies": "Single points on those structures, each with a search for lower electronic states, in x2c-TZVPPall (quadruple zeta from K on) with added diffuse functions, and with no counterpoise correction. Open shells are unrestricted, and so is a singlet where that lowers it. Each species has the spin that is lowest in ωB97M-V, which is the main method. ωB97M(2) is a double hybrid. Its second-order term can fail badly for a partly filled d shell, above all in the first row.", "CCSD(T)": "On restricted Hartree–Fock orbitals, in x2c-TZVPPall, plus MP2's change on going to x2c-QZVPPall with added diffuse functions. Hf to Hg instead have cc-pwCVTZ-PP and cc-pwCVQZ-PP, with core potentials. The valence is correlated, with any shells just under it, and the rest is frozen. It isn't extrapolated to a complete basis.", "thermal_terms": "An ideal gas at 1 bar, of rigid rotors with PBE0-D3(BJ)'s unscaled harmonic vibrations. The entropy of modes under about 100 cm⁻¹ is damped by Grimme's formula. Only one conformer counts, so entropies and free energies of floppy molecules are rough. All the methods share these terms, and the spin–orbit shift.", "charges_and_bond_orders": "Intrinsic charges and spin populations come from the DFT code's own form of intrinsic atomic orbitals, and bond orders are Wiberg–Mayer indices in similar orbitals.", "spin_orbit_coupling": "Its shift is that of self-consistent two-component PBE0, in a triple-zeta basis with spin–orbit core potentials on heavy atoms. A light degenerate radical has its first-order lowering instead, and a free F, Cl or Br atom has its hydride's shift plus that lowering (an atom's from the DFT code's built-in PBE atom)."}, "check_against_measurements": "On 30 measured transition metals' bond enthalpies (nearly all to F, Cl or methyl, and none of them to Zr or Hf), ωB97M-V is off by a mean of 18 kJ/mol (4.8%), and passes the marks that were set beforehand. Its changes between like molecules are 23% off, and 47 of the 49 clear ones have the right sign. The other methods' mean errors are PBE0-D3(BJ) 3.7%, r²SCAN-D4 6.2%, ωB97M(2) 5.3%, CCSD(T) 3.8% on 25. CCSD(T)'s leaves out 1 case with a free Cu atom or opposed spins, withheld by a rule made after this check showed that such values can be far off.", "check_of_the_search": "Of 139 random reactions that were searched again, with 2.5 times the effort and other random starts, 0 of 263 species and 2 of 32 saddles came out over 4 kJ/mol lower. The largest fall in a barrier was 41 kJ/mol (13%). The reaction enthalpies moved by a mean of 0.1 kJ/mol (0.04%). That leaves out 1 whose repeat hadn't ended.", "doubts": ["WCl5 has a degenerate ground state, whose spin–orbit lowering (about 13 kJ/mol to first order) is treated only roughly, and may be missed in part or wholly. Every method shares that error."], "products_less_reactants": {"enthalpy_at_298_K_kJ_per_mol": {"ωB97M-V": 255.6, "PBE0-D3(BJ)": 268.1, "r²SCAN-D4": 281.3, "ωB97M(2)": 270.4, "CCSD(T)": 259.4}, "agreement": "The 5 values agree on its sign. They span 26 kJ/mol, or 10% of ωB97M-V's.", "its_parts_kJ_per_mol": {"ωB97M-V electronic energy": 256.8, "spin–orbit shift": 0.9, "PBE0-D3(BJ) zero-point energy": -4.6, "heating to 298 K": 2.6}, "PBE0-D3(BJ)_entropy_at_298_K_J_per_mol_K": 138, "ωB97M-V_Gibbs_energy_at_1_bar_kJ_per_mol": {"298 K": 215, "500 K": 188, "700 K": 161}, "D3(BJ)_dispersion's_part_of_PBE0's_value_kJ_per_mol": 10.5}, "the_broken_bond_in_PBE0-D3(BJ)": {"ligand": "Cl", "distances_Å": {"W–Cl": 2.3}, "bond_order": 0.88, "relaxed_force_constant_N_per_m": 226, "ligand's_intrinsic_charge_e": -0.32, "ligand's_Bader_charge_e": -0.5, "electronic_energy_to_part_the_unrelaxed_fragments_kJ_per_mol": 332, "their_relaxation_afterwards_kJ_per_mol": {"the rest": -63, "the ligand": 0}}, "ceilings_on_the_rate": {"method": "A rough ceiling, as no path was searched: the equilibrium constant, times the rate at which the two products would rejoin if every collision of hard spheres 5 Å across did so, and at most kT/h. A barrier to rejoining, a change of spin or the need to line up makes the real rate lower, perhaps by powers of ten. It's the forward rate alone, in the high-pressure limit, so a small molecule at a reactor's pressure can be far slower, and a surface far faster. The rates aren't checked against measurements, and an error of 10 kJ/mol changes one 8-fold at 300 °C. The methods share their entropies, whose error can be tenfold too, and isn't in the spread.", "200 °C": {"log10_of_the_rate_per_s": {"ωB97M-V": -11.3, "PBE0-D3(BJ)": -12.7, "r²SCAN-D4": -14.1, "ωB97M(2)": -12.9, "CCSD(T)": -11.7}, "spread_across_methods_in_powers_of_ten": 2.8, "in_ωB97M-V": {"set_by": "the products' parting", "ΔH_kJ_per_mol": 255, "log10_of_the_prefactor_of_exp(−ΔH/RT)_per_s": 16.9}}, "300 °C": {"log10_of_the_rate_per_s": {"ωB97M-V": -6.4, "PBE0-D3(BJ)": -7.6, "r²SCAN-D4": -8.8, "ωB97M(2)": -7.8, "CCSD(T)": -6.8}, "spread_across_methods_in_powers_of_ten": 2.3, "in_ωB97M-V": {"set_by": "the products' parting", "ΔH_kJ_per_mol": 255, "log10_of_the_prefactor_of_exp(−ΔH/RT)_per_s": 16.8}}, "400 °C": {"log10_of_the_rate_per_s": {"ωB97M-V": -3.0, "PBE0-D3(BJ)": -4.0, "r²SCAN-D4": -5.0, "ωB97M(2)": -4.2, "CCSD(T)": -3.3}, "spread_across_methods_in_powers_of_ten": 2.0, "in_ωB97M-V": {"set_by": "the products' parting", "ΔH_kJ_per_mol": 255, "log10_of_the_prefactor_of_exp(−ΔH/RT)_per_s": 16.8}}}, "species": [{"species": "WCl5", "name": "tungsten pentachloride", "formula": "Cl5W", "spin": "doublet", "⟨S²⟩_in_ωB97M-V": 0.755, "starts_relaxed": {"by the learned potential": 16, "by DFT, until clearly higher": 6}, "in_PBE0-D3(BJ)": {"bonds_to_the_centre": [{"ligand": "Cl", "count": 2, "distances_Å": {"W–Cl": 2.3}, "bond_order": 0.88, "relaxed_force_constant_N_per_m": 226, "ligand's_intrinsic_charge_e": -0.32}, {"ligand": "Cl", "count": 2, "distances_Å": {"W–Cl": 2.233}, "bond_order": 1.04, "relaxed_force_constant_N_per_m": 250, "ligand's_intrinsic_charge_e": -0.21}, {"ligand": "Cl", "count": 1, "distances_Å": {"W–Cl": 2.219}, "bond_order": 1.07, "relaxed_force_constant_N_per_m": 264, "ligand's_intrinsic_charge_e": -0.18}], "angles_degrees": {"Cl–W–Cl": [89, 91, 116, 122, 177]}, "centre's_charge_e": {"intrinsic": 1.24, "Bader": 2.3}, "centre's_intrinsic_spin_population": 0.86, "dipole_moment_D": 0.67, "highest_filled_level_eV": -6.97, "orbital_gap_eV": 2.32, "zero_point_energy_kJ_per_mol": 17.0, "entropy_at_298_K_J_per_mol_K": 407, "strongest_harmonic_infrared_bands_[cm⁻¹,km/mol]": [[120, 22], [369, 156], [397, 149], [417, 9], [426, 81]], "atoms_Å": "W 0.000 0.000 0.000; Cl 0.737 0.326 -2.154; Cl -2.106 0.159 -0.725; Cl -0.787 -0.233 2.148; Cl 1.057 -1.947 0.122; Cl 0.979 1.917 0.596"}}, {"species": "WCl4", "name": "tungsten tetrachloride", "formula": "Cl4W", "spin": "triplet", "⟨S²⟩_in_ωB97M-V": 2.008, "spins_tried": ["singlet", "triplet"], "electronic_energies_of_other_low_spins_over_this_one_kJ_per_mol": {"broken-symmetry singlet (a mixture of spins, with ⟨S²⟩ = 1.00 in ωB97M-V)": {"ωB97M-V": 29.8, "PBE0-D3(BJ)": 31.6, "r²SCAN-D4": 35.5, "ωB97M(2)": 29.0}}, "starts_relaxed": {"by the learned potential": 22, "by DFT, until clearly higher": 11}, "in_PBE0-D3(BJ)": {"bonds_to_the_centre": [{"ligand": "Cl", "count": 4, "distances_Å": {"W–Cl": 2.237}, "bond_order": 1.03, "relaxed_force_constant_N_per_m": 295, "ligand's_intrinsic_charge_e": -0.28}], "angles_degrees": {"Cl–W–Cl": [109, 110]}, "centre's_charge_e": {"intrinsic": 1.14, "Bader": 1.99}, "centre's_intrinsic_spin_population": 1.68, "dipole_moment_D": 0.01, "highest_filled_level_eV": -6.56, "orbital_gap_eV": 3.63, "zero_point_energy_kJ_per_mol": 12.4, "entropy_at_298_K_J_per_mol_K": 379, "strongest_harmonic_infrared_bands_[cm⁻¹,km/mol]": [[413, 230]], "atoms_Å": "W 0.000 0.000 0.000; Cl 0.535 -2.168 0.118; Cl 0.093 0.672 -2.131; Cl 1.447 1.191 1.221; Cl -2.070 0.304 0.791"}}, {"species": "Cl", "name": "chlorine atom", "formula": "Cl", "smiles": "[Cl]", "spin": "doublet", "⟨S²⟩_in_ωB97M-V": 0.752}], "run_times": ["search over shapes, conformers and spins, with the learned potential OrbMol-v2, 2 runs (5 to 6 atoms): 15 to 17 s each on 4 vCPUs (AMD EPYC).", "PBE0-D3(BJ) relaxations and vibrations, in the DFT code, 3 runs (1 to 6 atoms): 5 to 3,323 s each on 4 vCPUs (AMD EPYC, Intel Xeon).", "single points in four functionals, with PBE0's charges and bond orders, in the DFT code, 4 runs (1 to 6 atoms): 7 to 227 s each on 4 vCPUs (AMD EPYC, Intel Xeon).", "PBE0 single points without and with spin–orbit coupling, in the DFT code, 3 runs (2 to 6 atoms): 3 to 89 s each on 4 vCPUs (AMD EPYC).", "CCSD(T) in a triple-zeta basis, and MP2 in a quadruple-zeta one, in the DFT code, 2 runs (5 to 6 atoms): 206 to 639 s each on 16 vCPUs (AMD EPYC).", "CCSD(T) in a triple-zeta basis, and MP2 in a quadruple-zeta one, in the DFT code (1 atoms): 4 s on 4 vCPUs (AMD EPYC).", "PBE0-D3(BJ) single points of the two unrelaxed fragments, in the DFT code (5 atoms): 15 s on 4 vCPUs (AMD EPYC)."]}